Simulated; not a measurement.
{"material": "amorphous SiO₂/largely crystalline HfO₂ with an oxide layer of Th, at 3.6×10¹⁴ cations/cm²", "family": "thinner and thicker dipole layers between amorphous silica and largely crystalline hafnia", "design": {"dopant": "Th", "codopant": null, "share": 50, "cations": 4}, "added_cations_1e14_per_cm2": {"Th": 3.63}, "method": "Learned potentials made this structure. NEP89 quenched the two films, and PET-MAD relaxed them, and then, with every mass set to 25 u, melted the middle of the stack at 5000 K, held it at 3200 K for 4.5 ps, cooled it to 1400 K in 9 ps and then to 100 K, and relaxed it. r²SCAN at 500 eV (PAW, Γ point, dipole correction) then relaxed it for up to 12 steps, towards 0.12 eV/Å. Atoms tagged 0 stayed where the potentials put them, and those tagged 2 moved as one body. The undoped stacks' and crystalline oxides' values were calculated beforehand in the DFT code, with the same PAW files. A threshold shift is the vacuum step of a blank, which is the same stack with a layer of HfO₂, less this stack's. The blank's layer has as many cations as this one. What HSE06 adds to the blank is taken from a blank with eight. No cell was tested for whether bonds still join the silica to the hafnia.", "check_against_measurements": "At this dose the method failed its check. With La, Al and Y, mean shifts from the blank were 0.165 V off, where predicting no shift gives 0.166, though the three came out in the measured order. From the stack with no layer, which wasn't the check's zero, they were 0.05 V off. The measured values were interpolated or scaled from other doses, and the other elements and quantities are unchecked at this one. No measured shift was compared for Th.", "limits": "There is no silicon channel, gate metal or fixed charge, and the layer was put at the interface by hand. The potentials have no explicit long-range electrostatics. PET-MAD's energies favour large dipoles more than r²SCAN's do, so it probably exaggerates differences between layers. The slab's free faces can set its gap. The melt's height is fixed by an assumed volume for each oxide, which the added thickness mostly repeats.", "note": "This is one small glass. Its step scatters from glass to glass by 0.6 to 1.2 V, depending on the layer, so only the mean of many is a prediction. A state's shares are as the DFT code divides it among the atoms, and another division would give other shares.", "zero_of_the_shifts": "The blank only adds HfO₂ to HfO₂, which should shift nothing, yet its vacuum step lies 0.21 ± 0.05 V from that of the stack with no layer, for an unknown cause. So the zero of these shifts is unsure by about that much, and those from the blank were mostly more negative than the measured ones.", "threshold_shift_of_all_cells_V": {"mean": -0.391, "standard_error": 0.071, "cells": 128, "mean_from_the_stack_with_no_layer": -0.178}, "r2SCAN": {"vacuum_step_hafnia_less_silica_eV": -1.556, "slab_gap_eV": 4.443, "highest_filled_state_shares": {"Si": 0.01, "O": 0.86, "Hf": 0.02, "Th": 0.11}, "lowest_empty_state_shares": {"Si": 0.0, "O": 0.4, "Hf": 0.6, "Th": 0.0}, "threshold_shift_V": 0.115, "largest_force_left_eV_per_angstrom": 0.075, "dopants": {"Th": {"effective_coordination_number": 5.09, "oxygen_bond_angstrom": 2.298, "share_of_its_oxygens_on_Si": 0.39, "share_of_its_oxygens_on_Hf": 0.61}}, "Si_O_Si_bridges": 42, "oxygens_on_one_Si": 12, "O_O_bonds": 0}, "structure_from_the_learned_potentials": {"cell_angstrom": [10.5, 10.5, 28.0], "elements": "Si Si Si O O Si O Si O O O O O Si O Si O Si O O O Si O O Si O O O O O Si Si Si O Si Si O Si O O O O Si O Si O O O O O Si Si O O O Si Si O O O Si O O Si O O O O O O O O O O Hf O Hf Hf Hf O O Hf O O O O O O Hf Hf O Hf Hf O O Hf Hf O O Hf Hf Hf O O O Hf O Hf O Hf Hf O O O O O Hf O O Hf O O O O O O O O O O Hf O O O O O Hf O O Hf O O O Hf O O O Th O Th O Th O O Th O", "tags": "011111111000010101011101111100100011001111100111110000000001000010010111211122221121122112212122121221212111221211121122111121211211222121222221111111111111", "positions_angstrom": [[6.223, 4.49, 6.4], [6.105, 4.627, 9.42], [9.956, 3.616, 11.513], [3.579, 4.53, 12.025], [8.394, 8.135, 11.623], [1.031, 5.776, 10.455], [1.019, 4.973, 9.066], [9.984, 7.981, 11.576], [10.338, 6.856, 10.447], [4.187, 0.811, 5.75], [7.568, 8.087, 5.851], [6.368, 3.982, 7.928], [7.666, 4.291, 5.652], [5.689, 7.071, 12.987], [9.73, 7.758, 7.332], [2.991, 0.63, 11.115], [4.166, 2.169, 7.944], [6.136, 1.935, 15.769], [9.373, 4.705, 7.587], [10.192, 2.387, 12.514], [2.956, 1.223, 12.605], [3.942, 7.548, 15.4], [4.89, 8.663, 6.205], [0.136, 7.504, 12.936], [7.228, 9.237, 11.78], [6.263, 8.598, 12.915], [7.256, 5.715, 9.984], [6.456, 9.393, 10.372], [3.679, 10.112, 8.043], [10.27, 10.38, 7.06], [6.911, 9.431, 8.83], [9.988, 9.17, 8.074], [6.169, 7.696, 6.66], [6.127, 0.39, 8.225], [7.272, 4.965, 11.458], [3.866, 5.744, 11.014], [9.416, 6.224, 5.303], [9.2, 7.764, 5.798], [0.743, 4.639, 11.653], [2.457, 6.451, 10.615], [5.159, 6.948, 14.507], [0.05, 9.427, 11.086], [1.327, 9.767, 10.147], [8.571, 9.499, 8.751], [10.389, 3.931, 8.599], [6.732, 5.852, 12.701], [9.716, 3.302, 9.935], [6.358, 3.721, 10.812], [2.716, 9.477, 11.003], [8.645, 4.385, 12.058], [9.216, 4.729, 5.956], [3.746, 9.859, 6.423], [6.428, 7.874, 8.284], [5.076, 3.48, 5.795], [2.205, 9.547, 5.882], [0.645, 10.102, 5.727], [0.906, 2.618, 6.057], [0.977, 9.071, 8.694], [0.717, 1.18, 5.255], [4.624, 5.282, 9.624], [3.995, 2.358, 6.324], [5.842, 6.102, 6.362], [2.51, 2.918, 5.932], [4.596, 0.791, 8.706], [4.343, 0.99, 10.285], [0.59, 2.769, 7.677], [10.373, 3.712, 5.381], [1.631, 0.899, 10.173], [10.183, 8.895, 5.032], [7.757, 0.192, 12.202], [7.449, 1.58, 14.887], [4.634, 6.944, 11.782], [9.78, 4.634, 21.146], [6.524, 8.825, 17.783], [7.97, 4.729, 17.594], [8.015, 6.244, 19.226], [1.031, 0.499, 21.439], [6.28, 8.408, 22.536], [2.776, 3.161, 22.538], [6.28, 9.882, 21.147], [4.664, 3.121, 18.506], [9.671, 2.09, 18.765], [6.279, 1.909, 20.953], [1.027, 0.825, 19.352], [1.293, 6.744, 17.203], [4.528, 1.865, 22.911], [1.03, 1.87, 22.911], [4.701, 0.699, 19.334], [6.342, 2.024, 18.927], [9.78, 3.163, 22.539], [2.781, 9.884, 21.153], [10.07, 7.155, 18.814], [6.277, 3.16, 22.538], [9.504, 3.446, 17.107], [1.03, 7.118, 22.912], [9.783, 8.412, 22.54], [4.748, 9.936, 17.729], [2.78, 1.912, 20.953], [2.622, 7.657, 14.517], [4.529, 0.498, 21.438], [4.527, 5.746, 21.432], [8.81, 1.222, 13.44], [6.283, 7.158, 20.949], [4.469, 5.896, 19.278], [8.025, 1.865, 22.91], [0.902, 9.997, 17.821], [8.729, 7.985, 15.406], [2.731, 2.281, 18.768], [8.031, 7.115, 22.905], [1.029, 5.751, 21.436], [6.065, 7.164, 18.822], [1.026, 4.312, 22.965], [0.932, 4.934, 15.172], [0.902, 3.177, 18.756], [1.261, 9.471, 15.936], [4.528, 4.306, 22.959], [0.749, 4.638, 17.163], [1.042, 5.787, 19.357], [9.786, 1.914, 20.955], [2.78, 8.41, 22.538], [4.048, 4.297, 15.103], [8.005, 0.816, 19.309], [9.885, 0.768, 17.281], [6.258, 0.899, 17.106], [8.028, 4.307, 22.961], [6.289, 5.824, 17.314], [9.782, 9.884, 21.152], [9.634, 8.819, 17.867], [9.607, 10.398, 14.471], [6.279, 4.632, 21.146], [2.72, 6.976, 18.711], [3.852, 6.654, 16.784], [4.531, 7.113, 22.905], [2.778, 7.161, 20.951], [9.79, 7.164, 20.952], [9.524, 5.947, 17.23], [8.028, 5.746, 21.434], [1.331, 8.458, 19.072], [2.776, 4.634, 21.15], [8.029, 0.496, 21.438], [4.532, 9.555, 22.963], [8.028, 9.556, 22.964], [1.032, 9.56, 22.968], [4.572, 4.629, 16.932], [6.404, 3.386, 16.524], [1.827, 2.081, 15.045], [4.23, 8.415, 18.848], [8.275, 9.808, 16.305], [2.865, 0.617, 17.451], [2.802, 0.254, 14.768], [4.739, 1.53, 15.127], [2.417, 3.768, 13.764], [4.294, 9.108, 15.893], [2.697, 4.111, 17.519], [0.358, 7.386, 15.095], [7.862, 3.396, 19.06]]}, "structure_after_r2SCAN": {"cell_angstrom": [10.5, 10.5, 28.0], "elements": "Si Si Si O O Si O Si O O O O O Si O Si O Si O O O Si O O Si O O O O O Si Si Si O Si Si O Si O O O O Si O Si O O O O O Si Si O O O Si Si O O O Si O O Si O O O O O O O O O O Hf O Hf Hf Hf O O Hf O O O O O O Hf Hf O Hf Hf O O Hf Hf O O Hf Hf Hf O O O Hf O Hf O Hf Hf O O O O O Hf O O Hf O O O O O O O O O O Hf O O O O O Hf O O Hf O O O Hf O O O Th O Th O Th O O Th O", "tags": "011111111000010101011101111100100011001111100111110000000001000010010111211122221121122112212122121221212111221211121122111121211211222121222221111111111111", "positions_angstrom": [[6.223, 4.49, 6.4], [6.161, 4.6, 9.423], [10.044, 3.514, 11.51], [3.618, 4.409, 11.939], [8.458, 8.059, 11.571], [1.08, 5.749, 10.442], [1.049, 4.944, 9.055], [10.052, 7.943, 11.547], [10.412, 6.854, 10.387], [4.187, 0.811, 5.75], [7.568, 8.087, 5.851], [6.368, 3.982, 7.928], [7.666, 4.291, 5.652], [5.824, 6.943, 12.966], [9.73, 7.758, 7.332], [3.025, 0.581, 11.089], [4.166, 2.169, 7.944], [6.224, 1.475, 15.666], [9.373, 4.705, 7.587], [10.382, 2.282, 12.482], [2.987, 1.14, 12.592], [4.016, 7.085, 15.325], [4.89, 8.663, 6.205], [0.264, 7.431, 12.861], [7.294, 9.156, 11.751], [6.358, 8.492, 12.909], [7.397, 5.592, 9.974], [6.473, 9.351, 10.378], [3.679, 10.112, 8.043], [10.27, 10.38, 7.06], [6.911, 9.431, 8.83], [9.988, 9.17, 8.074], [6.169, 7.696, 6.66], [6.127, 0.39, 8.225], [7.368, 4.818, 11.437], [3.916, 5.683, 11.009], [9.416, 6.224, 5.303], [9.2, 7.764, 5.798], [0.763, 4.613, 11.636], [2.515, 6.403, 10.616], [5.349, 6.708, 14.487], [0.09, 9.42, 11.104], [1.347, 9.752, 10.137], [8.571, 9.499, 8.751], [10.389, 3.931, 8.599], [6.887, 5.762, 12.65], [9.754, 3.256, 9.931], [6.376, 3.649, 10.79], [2.75, 9.437, 10.964], [8.682, 4.156, 12.095], [9.216, 4.729, 5.956], [3.746, 9.859, 6.423], [6.428, 7.874, 8.284], [5.076, 3.48, 5.795], [2.205, 9.547, 5.882], [0.645, 10.102, 5.727], [0.906, 2.618, 6.057], [0.977, 9.071, 8.694], [0.717, 1.18, 5.255], [4.71, 5.303, 9.618], [3.995, 2.358, 6.324], [5.842, 6.102, 6.362], [2.51, 2.918, 5.932], [4.596, 0.791, 8.706], [4.372, 0.978, 10.287], [0.59, 2.769, 7.677], [10.373, 3.712, 5.381], [1.664, 0.88, 10.168], [10.183, 8.895, 5.032], [7.868, 0.103, 12.147], [7.547, 1.203, 14.785], [4.705, 6.839, 11.823], [9.887, 4.127, 20.998], [6.61, 8.326, 17.588], [8.083, 4.243, 17.47], [8.132, 5.734, 19.084], [1.138, -0.008, 21.29], [6.387, 7.901, 22.387], [2.883, 2.654, 22.39], [6.387, 9.375, 20.998], [4.759, 2.632, 18.415], [9.777, 1.602, 18.63], [6.386, 1.402, 20.805], [1.133, 0.32, 19.214], [1.411, 6.23, 17.067], [4.635, 1.358, 22.763], [1.137, 1.363, 22.763], [4.804, 0.201, 19.186], [6.45, 1.539, 18.783], [9.887, 2.656, 22.39], [2.888, 9.377, 21.004], [10.182, 6.647, 18.655], [6.384, 2.653, 22.389], [9.603, 2.941, 16.968], [1.137, 6.611, 22.763], [9.89, 7.905, 22.392], [4.855, 9.428, 17.603], [2.887, 1.405, 20.804], [2.715, 6.963, 14.422], [4.637, -0.009, 21.289], [4.634, 5.239, 21.283], [8.991, 1.047, 13.39], [6.39, 6.651, 20.801], [4.588, 5.388, 19.126], [8.133, 1.358, 22.761], [1.005, 9.491, 17.697], [8.839, 7.6, 15.197], [2.835, 1.795, 18.627], [8.138, 6.608, 22.756], [1.136, 5.244, 21.287], [6.169, 6.679, 18.663], [1.133, 3.805, 22.816], [0.969, 4.496, 15.011], [1.006, 2.678, 18.616], [1.329, 8.988, 15.788], [4.635, 3.799, 22.811], [0.86, 4.114, 16.992], [1.147, 5.285, 19.218], [9.893, 1.407, 20.806], [2.888, 7.903, 22.39], [4.192, 3.926, 14.993], [8.104, 0.311, 19.155], [10.005, 0.279, 17.155], [6.363, 0.398, 16.96], [8.135, 3.8, 22.812], [6.418, 5.345, 17.172], [9.889, 9.377, 21.003], [9.75, 8.31, 17.705], [9.754, 10.164, 14.335], [6.386, 4.124, 20.998], [2.828, 6.477, 18.583], [3.995, 6.2, 16.712], [4.638, 6.606, 22.756], [2.886, 6.654, 20.803], [9.898, 6.657, 20.804], [9.639, 5.444, 17.07], [8.136, 5.239, 21.285], [1.443, 7.954, 18.925], [2.884, 4.127, 21.001], [8.137, -0.011, 21.29], [4.639, 9.048, 22.814], [8.135, 9.049, 22.815], [1.139, 9.053, 22.82], [4.686, 4.156, 16.839], [6.487, 2.894, 16.471], [1.905, 1.789, 15.057], [4.352, 7.922, 18.738], [8.411, 9.376, 16.153], [2.945, 0.149, 17.3], [2.801, -0.052, 14.746], [4.817, 1.092, 15.037], [2.539, 3.445, 13.633], [4.209, 8.674, 15.804], [2.805, 3.621, 17.386], [0.469, 6.88, 14.968], [7.979, 2.898, 18.934]]}, "run_times": ["melt and quench of 2 cells with the learned potential PET-MAD, 64 runs (156 atoms): 2,173 to 4,870 s each on 4 vCPUs (AMD EPYC, Intel Xeon).", "r²SCAN relaxation, 128 runs (156 atoms): 116 to 802 s each on 16 vCPUs (AMD EPYC, Intel Xeon).", "HSE06 single point, 4 runs (156 atoms): 356 to 681 s each on 16 vCPUs (AMD EPYC, Intel Xeon)."]}